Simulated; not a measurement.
{"formula": "TmIrGe", "space_group": "Pnma", "property": "electric field gradients and quadrupole couplings", "method": {"name": "r²SCAN", "program": "our DFT code", "known_error": "These runs use's own PAW data, which differ from the ground state's."}, "notes": ["The gradients are for atoms at rest. Vzz is the tensor's principal value of largest size. A coupling is the size of eQVzz/h, for the isotope's tabulated quadrupole moment Q (Stone, IAEA, INDC(NDS)-0833, 2021).", "Spin–orbit coupling is left out, which can move the gradients at and beside Ir. In our tests it moved some heavy elements' by next to nothing, and Bi's in Bi₂Se₃ by over half.", "In our tests on five metals of lanthanides with 4f in the core, each relaxed in both codes, our DFT code's and VASP's gradients at atoms other than the lanthanide and Pt differed by up to a quarter, and small ones and their asymmetries by more.", "Any hyperfine field from the 4f moments of Tm is left out.", "The remaining notes are on the crystal's structure and ground state.", "Tm is calculated as trivalent, with its 4f electrons held in the core, so their moment and levels are left out. Its PAW file is pslibrary's, regenerated with an added f projector that was set by agreement with VASP.", "The ground state's values with spin–orbit coupling are our DFT code's without it, plus the changes that VASP finds in r²SCAN, since our DFT code can't add it with our PAW files that hold 4f electrons in the core."], "caution": "Some of these results are doubtful; see the notes after them.", "values": {"sites": {"Tm": {"Vzz_1e21_V_per_m2": null}, "Ir": {"Vzz_1e21_V_per_m2": -14.0, "asymmetry": 1.0, "isotope": "191Ir", "quadrupole_coupling_size_MHz": 276, "highest_NQR_line_MHz": 159}, "Ge": {"Vzz_1e21_V_per_m2": 4.7, "asymmetry": 0.51, "isotope": "73Ge", "quadrupole_coupling_size_MHz": 22.3, "highest_NQR_line_MHz": 3.63}}}, "structure": {"cell": {"a": 6.751, "b": 4.244, "c": 7.546}, "sites": [["Tm", "4c", 0.0071, 0.25, 0.192], ["Ir", "4c", 0.1608, 0.25, 0.5631], ["Ge", "4c", 0.2899, 0.25, 0.887]], "relaxed_in": "r²SCAN", "starting_structure": "a calculated one from the Materials Project"}, "ground_state": {"method": "r²SCAN", "program": "our DFT code", "energy_above_hull_meV_per_atom": 0, "magnetic_order_without_4f_moments": "none"}, "notes_on_the_results": {"notes": ["In 10²¹ V/m², Vzz comes out as −9.2 (asymmetry 0.39) at Tm. That isn't given as a value, since the 4f electrons are frozen as a round shell, which leaves out their own gradient.", "By Löwdin's projections in our DFT code, Ir's d orbitals hold 8.06 electrons, and dxy + dx²−y² − (dxz + dyz)/2 − dz² is −0.04, with z along the axis of Vzz. These counts move charge from anions to cations, so they compare only between sites with like neighbours, and to about 0.03 electron. A positive imbalance makes Vzz more positive, but uneven p orbitals, which aren't counted, often outweigh it.", "The gradient at Ir is less sure than the known error says.", "At Ge, a coarser mesh of k-points may change the gradient by up to a quarter, or by 0.04 × 10²¹ V/m² where it is small.", "Where the asymmetry is near 1, Vzz's sign and axis say little."]}, "run_times": {"this_property": ["Our DFT code, r²SCAN single point with electric field gradients (12 atoms, 840 k-points): 2.1 min on 4 vCPUs (Intel Xeon).", "Our DFT code, r²SCAN single point with electric field gradients on a coarser k-mesh as a check (12 atoms, 420 k-points): 72 s on 4 vCPUs (Intel Xeon).", "Our DFT code, r²SCAN single point (12 atoms, 420 k-points): 16 s on 16 vCPUs (AMD EPYC).", "Together these used 17 vCPU-minutes."]}}